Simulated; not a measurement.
{"material": "amorphous B₅₇Ca₁₈Si₁₆Al₉ oxide", "nominal_atomic_percent": {"Al": 3.61, "B": 22.89, "Ca": 7.23, "O": 59.84, "Si": 6.43}, "how_its_cells_were_made": "The learned potential PET-MAD-S 1.6 cooled 6 melts of about 98 atoms (starting temperature 2700 to 3500 K) at 74 to 95 K/ps, with its pressure corrected to DFT's, to 45% of their starting temperature, and then to 300 K in a few ps. VASP, in r²SCAN+rVV10 without spin, then relaxed each glass's atoms and volume at 0 K. Springs kept the hot anions from pairing. So fast a quench leaves more disorder than a real glass has, and the composition may really crystallise or unmix.", "cell": "Number 6 of 6. One cell's values scatter about the glass's.", "atoms_in_the_cell": {"Al": 3, "B": 23, "Ca": 7, "O": 60, "Si": 7}, "structure": {"method": "A learned potential's quench, last relaxed in r²SCAN+rVV10 by our DFT code.", "cubic_cell_side_angstrom": 10.56, "positions_angstrom": {"Al": [[8.01, 0.11, 5.67], [6.68, 6.68, 4.55], [9.98, 6.67, 3.12]], "B": [[9.64, 3.0, 9.29], [3.51, 4.06, 0.37], [8.19, 0.28, 2.54], [6.92, 2.75, 2.35], [2.02, 1.26, 0.28], [8.76, 8.59, 10.27], [6.48, 8.5, 9.64], [3.56, 1.2, 4.67], [3.22, 7.91, 1.37], [6.26, 8.47, 7.14], [6.64, 0.0, 0.39], [9.14, 8.33, 4.55], [4.21, 5.72, 5.99], [7.82, 4.81, 2.97], [6.48, 5.85, 6.84], [1.26, 4.21, 9.61], [10.27, 0.97, 7.0], [5.18, 8.61, 2.9], [7.4, 2.35, 10.34], [1.81, 8.03, 8.94], [7.61, 6.68, 0.16], [2.14, 1.86, 6.64], [6.02, 0.51, 7.03]], "Ca": [[8.23, 3.31, 5.85], [3.84, 9.85, 9.32], [4.57, 2.58, 8.99], [9.94, 2.9, 1.52], [4.39, 5.42, 2.7], [0.52, 9.61, 1.92], [4.58, 6.23, 9.24]], "O": [[3.09, 7.75, 8.75], [2.77, 3.0, 7.12], [10.15, 8.48, 3.63], [9.42, 0.72, 2.49], [0.75, 3.24, 3.26], [0.94, 0.55, 10.32], [2.62, 9.04, 1.01], [0.91, 7.28, 9.64], [9.82, 0.23, 8.09], [7.55, 3.42, 3.4], [5.7, 8.35, 8.4], [2.71, 3.92, 9.82], [9.89, 9.34, 10.35], [8.83, 9.19, 5.52], [7.08, 5.7, 8.13], [5.01, 9.97, 2.63], [6.08, 8.19, 3.76], [2.72, 1.06, 5.73], [3.22, 1.27, 10.26], [2.86, 5.53, 6.28], [4.98, 0.7, 7.82], [6.58, 1.18, 10.29], [6.4, 7.17, 10.34], [5.83, 1.95, 2.55], [2.78, 6.63, 0.91], [6.73, 5.61, 3.01], [5.85, 9.53, 10.48], [9.08, 5.11, 2.65], [3.15, 3.75, 1.66], [6.79, 3.31, 9.39], [6.53, 7.36, 6.41], [1.37, 9.3, 8.52], [3.1, 1.55, 3.45], [9.05, 3.92, 8.4], [7.83, 8.87, 9.33], [8.51, 7.1, 4.33], [1.62, 1.82, 1.49], [5.05, 5.49, 7.08], [1.22, 4.89, 8.33], [7.37, 0.34, 3.82], [4.75, 4.51, 0.18], [9.44, 1.24, 5.97], [4.88, 0.83, 4.8], [7.44, 10.34, 1.49], [0.76, 5.91, 3.97], [0.78, 4.06, 5.82], [0.78, 4.96, 0.22], [0.33, 7.16, 1.65], [7.5, 2.93, 1.15], [6.93, 1.39, 6.46], [4.32, 7.73, 2.21], [8.84, 2.16, 10.02], [4.73, 6.13, 4.82], [8.02, 5.39, 10.48], [0.39, 3.02, 9.61], [7.09, 5.22, 5.75], [6.49, 9.75, 6.61], [8.56, 7.58, 0.61], [0.95, 1.51, 7.18], [2.81, 4.03, 3.98]], "Si": [[1.9, 4.42, 6.97], [7.71, 4.61, 9.09], [0.21, 10.17, 9.25], [2.31, 2.8, 2.72], [5.73, 0.59, 3.43], [1.16, 6.5, 0.48], [1.25, 4.46, 4.29]]}}, "density": {"method": "The volume that VASP's r²SCAN+rVV10 gave after the learned potential's quench.", "known_error": "It was 4% from the measured density (root mean square) in 45 oxide glasses and dense films.", "g_per_cm3": 2.49}, "thermal_conductivity": {"method": "Calculated by the harmonic theory of Allen and Feldman, in r²SCAN+rVV10 without spin, by our plane-wave PAW DFT code. That relaxed the cell's atoms again at its volume, to 0.003 eV/Å, and found its force constants by perturbation theory, at 500 eV and Γ. They were interpolated to 4×4×4 wavevectors, with the long-ranged forces of the Born charges. A mode's diffusivity sums its couplings to the others by the heat flux, and we gave that sum's delta function a Gaussian's standard deviation of 1.7 meV, which is four spacings of the lower half of the modes. The modes have Bose–Einstein statistics, and the structure is frozen at every temperature. Anharmonicity, the long free paths of sound waves, any electrons' heat and a film's interfaces are left out.", "known_error": "It usually reads low, and it failed its check on films. For about 55 bulk oxide glasses at room temperature, it gave a median 0.8 of the measured value, and 0.65 to 1.1 for eight in ten. About a quarter of those were measured as diffusivities, which we multiplied by our own heat capacities. For 19 oxide and nitride films the median was 0.8 too, but that range was 0.5 to 1.6, and it predicted the changes between one laboratory's films no better than assuming none. In–Zn and In–Ga–Zn oxides read 0.45 to 0.75, and no oxide of Hf or Zr could be checked. Other temperatures are nearly unchecked, and the cold values can be much lower still, as Si₃N₄'s was at 100 K.", "at_300_k_w_per_m_k": 0.707, "along_x_y_and_z_at_300_k_w_per_m_k": [0.658, 0.741, 0.721], "by_temperature_w_per_m_k": {"100 K": 0.351, "150 K": 0.485, "200 K": 0.58, "250 K": 0.651, "300 K": 0.707, "400 K": 0.788, "500 K": 0.843, "600 K": 0.881}}, "dielectric_response": {"method": "Perturbation theory in r²SCAN+rVV10 by our DFT code, on a shifted 2×2×2 mesh, with the ions' part from the harmonic modes at Γ. One soft mode can dominate that part in a cell.", "known_error": "These weren't themselves checked against measurements. In 356 oxide cells both constants were a median 2% above those of a method in VASP, whose static constant erred by about 25% against measured oxides. That one was 1.6 to 1.8 times too high for five of nine films with much La or Zr, and only 0.4 to 0.6 of the four highest measured constants, those of Nb₂O₅, SrTa₂O₆, LaLuO₃ and a bismuth borate.", "electronic_dielectric_constant": 2.49, "static_dielectric_constant": 6.24, "mean_born_charges_e": {"Al": 2.97, "B": 2.23, "Ca": 2.4, "O": -1.66, "Si": 3.2}}, "run_times": ["r²SCAN+rVV10 relaxation, perturbation theory with a field and Allen–Feldman sums in our DFT code (100 atoms): 326 s on 16 vCPUs (AMD EPYC)."]}